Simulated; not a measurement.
{"formula": "Cs2UHfS6", "space_group": "R-3m", "property": "relaxed structure and formation energy", "method": {"name": "r²SCAN+rVV10", "program": "dft", "known_error": "On compounds of Pa to Cm in our tests, with or without rVV10, it missed over 50 measured formation enthalpies by 0.07 to 0.08 eV per atom and 147 volumes by 2.2% on average. Its competing phases and elements may have used any of our builds. Put on one zero, their energies agreed within 0.13 meV per atom in nine of ten, but about one magnetic run in fifty ended in another state."}, "notes": ["A learned potential took the relaxation's first steps, and DFT finished it. No distortion of lower symmetry was looked for, except any that an order of spins or orbitals brings, so the crystal may be unstable against one.", "The values with spin–orbit coupling rest on a further run, with no atom moved. All the others leave it out. With Pa to Cm we haven't tested the coupling's effect on the formation energy against measurement, and it can differ much between functionals and between programs.", "The hull is built from a list of measured and predicted phases of these elements, in the same method. Most of those were relaxed by a learned potential and then loosely by DFT, which in a few left the potential's cell as it was.", "In our tests the cohesive energies of 22 transition metals missed by 0.4 eV per atom on average, and a compound carries its elements' errors in proportion.", "In our tests the cohesive energies of Th to Cm missed by up to 1 eV per atom.", "A label such as Cs1 counts that element's sites, in the structure's order.", "The formation energy is relative to bcc Cs, α-U, hcp Hf and orthorhombic S₈.", "Our list of phases has no other structure of this formula, so none was compared.", "Uranium has no stable isotope, so this crystal is radioactive.", "Its two gaps alone don't show whether spin–orbit coupling has inverted the bands.", "With spin–orbit coupling a gap in r²SCAN+rVV10 is usually too narrow, unless the bands are inverted, so it needn't be nearer the real one than the gap without."], "caution": "Some of these results are doubtful; see the notes after them.", "values": {"formation_energy_eV_per_atom": -1.622, "energy_above_hull_meV_per_atom": 12, "cohesive_energy_eV_per_atom": 4.89, "band_gap_eV": 0.47, "gap_is_direct": true, "least_direct_gap_eV": 0.47, "density_g_per_cm3": 5.15, "volume_Å3_per_atom": 28.22, "magnetic_order": "none", "formation_energy_with_spin_orbit_eV_per_atom": -1.638, "band_gap_with_spin_orbit_eV": 0.26, "least_direct_gap_with_spin_orbit_eV": 0.28, "dimensions_of_bonding": 3, "is_polar": false, "nearest_neighbours_Å": {"Hf–S": 2.5, "U–S": 2.55, "Cs–S": 3.61}, "neighbours": {"Cs1": "12 S (6 at 3.67, 3 at 3.79 and 3 at 3.83 Å) [CsS₁₂ anticuboctahedron]", "Cs2": "12 S (3 at 3.61, 6 at 3.67 and 3 at 3.77 Å) [CsS₁₂ cuboctahedron]", "U1 and U2": "6 S at 2.55 Å [US₆ octahedron, angles 83 to 97°]", "Hf": "6 S (3 at 2.50 and 3 at 2.57 Å) [HfS₆ octahedron, angles 82 to 96°]", "S1 and S2": "1 U at 2.55 Å, 1 Hf at 2.50 to 2.57 Å and 4 Cs at 3.61 to 3.83 Å"}, "shortest_distances_of_other_pairs_Å": {"U–Hf": 3.32}, "lowest_mixture_of_other_formulas": [{"formula": "Cs2HfS4", "space_group": "Pbca", "share_of_atoms": 0.525, "formation_energy_eV_per_atom": -1.556, "structure_is_by_analogy": true}, {"formula": "CsU2S5", "space_group": "Immm", "share_of_atoms": 0.4, "formation_energy_eV_per_atom": -1.702, "structure_is_from": "Alexandria"}, {"formula": "HfS2", "space_group": "P-3m1", "share_of_atoms": 0.075, "formation_energy_eV_per_atom": -1.806, "structure_is_from": "the Materials Project"}], "energy_above_that_mixture_meV_per_atom": 12}, "structure": {"cell": {"a": 7.325, "c": 36.439}, "sites": [["Cs", "6c", 0, 0, 0.1271], ["Cs", "6c", 0, 0, 0.2884], ["U", "3a", 0, 0, 0], ["U", "3b", 0, 0, 0.5], ["Hf", "6c", 0, 0, 0.409], ["S", "18h", 0.1539, 0.8461, 0.455], ["S", "18h", 0.1643, 0.8357, 0.0401]], "relaxed_in": "r²SCAN+rVV10", "before_relaxation": {"source": "a calculated one from the Alexandria database", "space_group": "R-3m", "cell": {"a": 7.445, "c": 36.621}, "sites": [["Cs", "6c", 0, 0, 0.1272], ["Cs", "6c", 0, 0, 0.2878], ["U", "3a", 0, 0, 0], ["U", "3b", 0, 0, 0.5], ["Hf", "6c", 0, 0, 0.4084], ["S", "18h", 0.151, 0.849, 0.4547], ["S", "18h", 0.1641, 0.8359, 0.0399]]}}, "notes_on_the_results": {"notes": ["With a gap as narrow as this crystal's, r²SCAN+rVV10 can put the wrong valley lowest, as it does in Ge.", "Through its 6 S, U1 shares corners with 6 Hf. Through its 6 S, U2 shares faces with 2 Hf. Through its 6 S, Hf shares a face with 1 U, and corners with 3 U. That count leaves out Cs.", "No moments survive from a start with parallel spins.", "The band gap is direct, at Γ.", "In r²SCAN+rVV10, a gap as narrow as this crystal's is often half the real one, or less."]}, "run_times": {"relaxation_and_ground_state": ["The learned potential PET-OMat, first guess at the structure, which DFT may not use (20 atoms): 9 s on 4 vCPUs (Intel Xeon).", "r²SCAN+rVV10 single point, 2 runs (20 atoms, 25 k-points): 12 s and 21 s (spin-polarised) on 4 vCPUs (Intel Xeon).", "r²SCAN+rVV10 single point, 2 runs (20 atoms): 11 s (128 k-points) and 12 s (75 k-points) on 16 vCPUs (Intel Xeon).", "r²SCAN+rVV10 relaxation (20 atoms, 32 k-points, 6 steps): 79 s on 16 vCPUs (Intel Xeon).", "r²SCAN+rVV10 single point with band energies, 2 runs (20 atoms, 49 k-points): 8 s (bands at 7 k-points) and 18 s (bands at 46 k-points) on 16 vCPUs (Intel Xeon).", "r²SCAN+rVV10+SOC single point with band energies, 2 runs (20 atoms, 25 k-points): 12 s (bands at 7 k-points) and 22 s (with a search for the band edges over many further k-points) on 16 vCPUs (Intel Xeon).", "Together these used 46 vCPU-minutes."]}}